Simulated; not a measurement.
{"formula": "Sr5Sn2As6", "space_group": "Pbam", "property": "barrier to an atom's migration", "of": {"atom": "As", "mechanism": "interstitial", "path": "the easiest that leads in all three directions"}, "method": {"name": "r²SCAN+rVV10 in a supercell, on paths from nudged elastic bands in the learned potential PET-MAD", "program": "The DFT code, with UPET 0.3.1 and ASE 3.30 for the paths", "known_error": "For insulators' own interstitials we have compared only four barriers with measurements, and plain r²SCAN was 0.2 to 0.4 eV too low for F in three fluorites, and 0.06 for Ag in AgBr; the highest of those barriers is about 1.0 eV."}, "notes": ["The barrier is the least energy, above the lowest form of one isolated interstitial, at which the hops that were found join into one network in three directions. The energy to make the interstitial, its binding to other defects, and zero-point motion are left out.", "The supercell has 78 atoms and repeats every 12.5 Å, with the crystal's lattice held. The supercell is neutral, but its interstitial may pass charge to the crystal's bands, and a real one may be charged.", "The potential's own figures, the hops' lengths and the size corrections come from structures that the learned potential PET-MAD relaxed and DFT didn't. The potential was trained on r²SCAN.", "Each energy has its own size correction, for the strain between the defect and its periodic copies, which the potential finds in a cell of 312 atoms.", "For such a defect a potential can be much farther from DFT than for a simple ion in a salt.", "An element's sites are numbered in the order in which the structure lists them.", "The search follows a limited number of forms and hops, and can miss a lower path.", "Fixed settings of the search for hops, unless a run says otherwise: BFGS relaxes the defect's forms to 0.015 eV/Å or for 150 steps, whichever comes first. Each hop is first relaxed halfway along, in up to 5 of the roomiest ways past the atoms in between. Only hops that may bear on a barrier, and a few more, get a band, by one of those ways. Another way gets one only if its middle lies below that band's top, so a lower way can be missed. A band starts with 5 to 9 images between its ends, and has springs of 1 eV/Å² and the improved tangent. FIRE moves it to 0.3 eV/Å or for 25 steps, and then, with its top image climbing and looser limits for the others, to 0.04 eV/Å or for 80 steps. A band that passes a resting place is split there. A top image that hasn't settled is then moved on its own, by BFGS. A hop is given up if its ends relax to other places, if over 0.12 eV/Å is left on its top image, or if an atom jumps over 2.2 Å between images. In a larger cell BFGS relaxes each form and saddle to 0.01 eV/Å or for 110 steps, with a saddle kept from moving along its unstable mode, or along its band if none is found. It counts as lost there if its fastest atom's distance to one of its 4 nearest neighbours changes by over 0.3 Å. Any band still running 120 minutes into the search is stopped, and so is any relaxation at 180 minutes.", "Fixed settings of the denser bands in PET-MAD: up to 12 hops that still have no saddle, and may decide the easiest path or the barrier that was asked for, get such bands from two starts, and keep the lower. Those have 7 to 35 images between their ends, whatever number the run has set, and springs of 5 eV/Å². FIRE moves them whole for up to 250 steps, and only then do their top images climb, by BFGS. They are given up 220 minutes into the search, and in this potential the search's other two limits on time are 180 minutes longer than usual.", "Fixed settings of DFT's correction of a hop: it takes up to 10 quasi-Newton steps, which start from the potential's force constants and move no atom over 0.2 Å. They end once the next is predicted to change the energy by under 0.02 eV, or 0.06 after the last that is allowed, and that change is added. A saddle whose first forces reach 0.15 eV/Å (rms) is also tested by a step off it, if any step is left.", "The values leave out spin–orbit coupling."], "caution": "Some of these results are doubtful; see the notes after them.", "values": {"barrier_in_all_three_directions_eV": 1.54, "hops_calculated_in_DFT": [{"between": "form B and form C", "atoms_move_by_Å": [2.32, 1.33], "saddle_above_the_lowest_form_eV": 1.09}, {"between": "form A and form D", "length_Å": 2.5, "direction": "along ⟨120⟩", "saddle_above_the_lowest_form_eV": 1.35}, {"between": "form C and form D", "atoms_move_by_Å": [1.83, 1.82], "saddle_above_the_lowest_form_eV": 1.54}], "neighbours_of_the_atom_that_moves_farthest": {"at_the_limiting_saddle": "1 As at 2.40 Å, 1 Sn at 2.78 Å and 4 Sr at 2.95 to 3.33 Å", "nearest_other_atom_there": "As at 3.55 Å"}, "size_correction_in_the_barrier_eV": -0.06, "by_the_learned_potential_alone": {"barrier_in_all_three_directions_eV": 1.41, "energies_along_the_limiting_hop_without_size_correction_eV": [0.52, 0.57, 1.13, 1.47, 1.18, 0.83, 0.73], "limiting_hop_bows_by_Å": 0.2}}, "structure": {"cell": {"a": 12.466, "b": 14.123, "c": 4.248}, "sites": [["Sr", "2a", 0, 0, 0], ["Sr", "4g", 0.1213, 0.2417, 0], ["Sr", "4g", 0.1293, 0.5681, 0], ["Sn", "4h", 0.2143, 0.8955, 0.5], ["As", "4g", 0.1315, 0.8039, 0], ["As", "4h", 0.0768, 0.397, 0.5], ["As", "4h", 0.1702, 0.0774, 0.5]], "relaxed_in": "r²SCAN+rVV10", "starting_structure": "a measured one from the Crystallography Open Database"}, "ground_state": {"method": "r²SCAN+rVV10", "program": "dft", "energy_above_hull_meV_per_atom": 0, "magnetic_order": "none"}, "notes_on_the_results": {"notes": ["As the potential relaxes it, without DFT, the interstitial can rest in several forms. Form A is at (0.47, 0.20, 0.50), with 1 As at 2.38 Å, 2 more As at 2.92 Å and 4 Sr at 3.02 to 3.10 Å. Form B, which is 0.24 eV higher, is a pair of As atoms 2.43 Å apart, in place of one on a site of As1. Form C, which is 0.50 eV higher, is at (0.28, 0.17, 0.50), with 1 As at 2.35 Å, 2 more As at 3.21 Å, 4 Sr at 2.95 to 3.03 Å and 1 Sn at 3.24 Å. Form D, which is 0.71 eV higher, is at (0.04, 0.13, 0.50), with 1 As at 2.37 Å, 2 more As at 3.20 Å, 4 Sr at 2.94 Å and 1 Sn at 3.22 Å.", "The path also needs 2 other kinds of hop, with lower saddles, which this calculation left to the potential.", "The supercell's net moment is 1.0 μB with the interstitial at rest, and 1.0 at the saddle. Each was started from one pattern of spins, and other states of the spins or orbitals, which weren't searched, could shift the barrier.", "On the potential's interstitial and saddle, r²SCAN+rVV10 found forces of 0.08 eV/Å (rms). Relaxing them in r²SCAN+rVV10 moved atoms by up to 0.13 Å. That took 1 step for the interstitial and 1 step for the saddle.", "Of 33 candidate hops, the potential has a finished band for 16. The search dropped 7 of the 33 beforehand, for lying over about 5 eV halfway or for sliding to another resting place. With no correction for the cell's size, it has the limiting hop's top at 1.47 eV. The lowest hops that this calculation left to the potential are one from form A to form B, in which 2 atoms move together, by 1.63 and 1.33 Å, with its top at 0.94 eV; one from form A to form C, in which 2 atoms move together, by 4.23 and 1.95 Å, at 1.21 eV; one from form B to form B, in which 3 atoms move together, by 1.82, 1.34 and 1.33 Å, at 1.24 eV. Those with no finished band include one from form D to form D, in which 2 atoms move, by 3.96 and 1.82 Å, whose roughly relaxed middle lies at 1.63 eV.", "The easiest path, which crosses the crystal along c, takes 0.85 eV, by a calculation that rests partly on structures which only the potential relaxed.", "In the supercell the potential has 0.94 eV for the saddle that limits its own easiest path, and on the same structures, with no atom moved, a second potential, PET-OMat, has 0.62 eV.", "The remaining notes are on the crystal's structure and ground state.", "In r²SCAN+rVV10, a gap as narrow as this crystal's is often half the real one, or less."]}, "run_times": {"this_property": ["The learned potential PET-MAD, relaxations and nudged elastic bands for an interstitial's hops, then single points of the smaller cell in PET-OMat (79 atoms, at least 16 paths, minima and saddles relaxed again with 313 atoms): 2.5 h on 16 vCPUs (AMD EPYC).", "The learned potential PET-MAD, finite-difference Hessian to precondition DFT's steps, 4 runs (79 atoms): 49 to 69 s each on 4 vCPUs, summing to 3.8 min.", "r²SCAN+rVV10 single point, 8 runs (79 atoms, 2 k-points, spin-polarised): 25 s to 1.7 min each on 16 vCPUs, summing to 8.4 min.", "Together these used 42 vCPU-hours."]}}